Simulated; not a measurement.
{"formula": "BaSn2O3", "space_group": "Pnn2", "property": "orbital make-up of the electronic states", "method": {"name": "r²SCAN, with Löwdin's projections of the states", "program": "our DFT code", "known_error": "In our tests on 61 crystals, our DFT code and VASP agreed within 0.05 eV on a centre and 1 point on a share nine times in ten, but another choice of orbitals often changes a share by 10 to 60% of itself, and typically moves a centre by 0.1 eV, or by 0.3 for an early metal's d and 0.7 for a metal's p."}, "notes": ["Our DFT code projects the states on free atoms' orbitals, made orthogonal by Löwdin's method, and our own script averages over energy, so counts and shares are approximate.", "A shell's centre is the mean energy of the middle 80% of its filled states, over all its element's atoms, and its marks are the means around their 10% and 90% points. Its count includes its share of the bonds, so a formally empty shell has one too.", "What a shell has below the lowest energy that is counted, as in the 2s bands of N, O and F, is left out, so its count can be short.", "Energies are from the valence-band top, and states are counted down to −12 eV, or −17 for Ba 5p and Sn 5s. A shell may have gaps between its marks, so its centre is a mean and needn't be a level. Weight in a distant band can pull a mark far out, and the centre too.", "The shares of the highest filled and the lowest empty state are means over any states that are degenerate with them. Those within 0.3 eV can differ, since a flatter band nearby can outweigh that state.", "The rest of the states lies in shells that aren't named, such as most elements' outer s, or in no orbital, as between the atoms. Most metals' empty p shells aren't projected on, so their neighbours' counts and shares take in part of that weight.", "The empty d shell of Ba is projected on for the shares, and not for the counts.", "The d shell of Ba is wide enough to take in part of the neighbours' states, so its weight in the filled states can be too high.", "These states are calculated without spin–orbit coupling, which would split Ba 5p and Sn 5p."], "caution": "The crystal's structure or ground state is in some doubt; see the notes after the results.", "structure": {"cell": {"a": 5.822, "b": 10.691, "c": 8.25}, "sites": [["Ba", "2a", 0, 0, 0], ["Ba", "2a", 0, 0, 0.4931], ["Sn", "4c", 0.0041, 0.3203, 0.7409], ["Sn", "4c", 0.0288, 0.3261, 0.2202], ["O", "4c", 0.087, 0.3442, 0.977], ["O", "4c", 0.1229, 0.8618, 0.7579], ["O", "4c", 0.1496, 0.1411, 0.2463]], "relaxed_in": "r²SCAN", "starting_structure": "a calculated one from the Open Quantum Materials Database"}, "values": {"filled_shells": {"Ba 5p": {"electrons_per_atom": 5.9, "centre_eV": -12.42, "lower_mark_eV": -12.7, "upper_mark_eV": -11.8}, "Sn 5s": {"electrons_per_atom": 1.4, "centre_eV": -5.26, "lower_mark_eV": -8.1, "upper_mark_eV": -1.1}, "Sn 5p": {"electrons_per_atom": 1.4, "centre_eV": -3.3, "lower_mark_eV": -5.3, "upper_mark_eV": -1.0}, "O 2p": {"electrons_per_atom": 5.1, "centre_eV": -3.48, "lower_mark_eV": -6.2, "upper_mark_eV": -2.0}}, "shares_within_0.3_eV_of_the_valence_band_top_percent": {"Sn 5p": 33, "Sn 5s": 32, "O 2p": 29, "Ba 5d": 3, "the rest": 3}, "shares_within_0.3_eV_of_the_conduction_band_bottom_percent": {"Sn 5p": 73, "O 2p": 8, "Ba 5d": 4, "Sn 5s": 2, "the rest": 13}, "shares_of_the_highest_filled_state_percent": {"Sn 5s": 34, "Sn 5p": 33, "O 2p": 27, "Ba 5d": 3, "the rest": 3}, "shares_of_the_lowest_empty_state_percent": {"Sn 5p": 76, "O 2p": 7, "Ba 5d": 3, "Sn 5s": 1, "the rest": 13}}, "ground_state": {"method": "r²SCAN", "program": "our DFT code", "energy_above_hull_meV_per_atom": 98, "magnetic_order": "none"}, "notes_on_the_results": {"notes": ["The highest energy at which Ba 5p holds most of the states is −12.22 eV, and the next band begins 3.60 eV above that.", "The remaining notes are on the crystal's structure and ground state.", "Another structure of this formula, one from OQMD in space group C2/c, lies 15 meV per atom below the crystal.", "At its size, the gap in r²SCAN is typically 20 to 40% too narrow, by our tests, and can be under half the real one."]}, "run_times": {"this_property": ["Our DFT code, r²SCAN single point with density of states, 2 runs (24 atoms, 45 k-points, 420-point k-mesh for the density of states): 1.9 min each on 16 vCPUs (AMD EPYC).", "Of these, the runs added for the analysis of the shells (methods run: r²SCAN) used 30 vCPU-minutes.", "Of these, the runs added for the analysis of the band edges (methods run: r²SCAN) used 30 vCPU-minutes.", "A calculation may also rest on runs that weren't added for it."]}}